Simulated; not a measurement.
{"series": "Adatoms on bare anatase TiO₂(101)", "what_changes": "the adatom", "about": "These values are gathered from the members' own records, and the series may have further members that aren't given here. A pair of members is compared in the methods that have both. The methods disagree on it if two put it in opposite orders, each by more than any stated margin, and it's otherwise too close to tell if one is within that margin. Signs are counted likewise. A percentage is null where the mean size is within the margin. Agreement between methods doesn't show that they're right.", "quantities": [{"quantity": "barrier for hopping, in the easiest direction, in eV", "methods_and_checks": ["Plane-wave PAW in the DFT code. Sites and paths were searched on a learned potential that was corrected to each member's first method, and were converged in every semilocal one, while any hybrid's values are single points. A barrier for hopping is the highest saddle on the lowest route that was found from the adatom's lowest site to a copy of it, less that site's energy. On flat faces, mostly of metals, r²SCAN+rVV10's barriers have a median error of 26% against 87 measurements, which misses our mark of 20%. Only 9 of them weren't on metals."], "members": [{"member": "H", "note": "Its own record lists a doubt.", "r²SCAN+rVV10": 0.774, "rev-vdW-DF2": 0.686, "PBEsol": 0.573, "HSE06": 0.89}, {"member": "Na", "note": "Its own record lists a doubt.", "r²SCAN+rVV10": 0.614, "rev-vdW-DF2": 0.525, "PBEsol": 0.578, "HSE06": 0.604}, {"member": "Al", "note": "Its own record lists a doubt, and the adatom is only metastable on the surface. A rearranged structure has an adsorption energy of -5.64 eV in r²SCAN+rVV10.", "r²SCAN+rVV10": 1.653, "rev-vdW-DF2": 1.351, "PBEsol": 1.778, "HSE06": 0.939}, {"member": "P", "note": "Its own record lists a doubt.", "r²SCAN+rVV10": 1.059, "rev-vdW-DF2": 1.076, "PBEsol": 1.277, "HSE06": 0.624}, {"member": "Cl", "note": "Its own record lists a doubt.", "r²SCAN+rVV10": 0.15, "rev-vdW-DF2": 0.169, "PBEsol": 0.165, "HSE06": 0.166}, {"member": "Cu", "note": "Its own record lists a doubt.", "r²SCAN+rVV10": 1.145, "rev-vdW-DF2": 1.021, "PBEsol": 1.118, "HSE06": 1.005}, {"member": "Zn", "note": "Its own record lists a doubt, and the adatom is only metastable on the surface.", "r²SCAN+rVV10": 0.372, "PBEsol": 0.47}, {"member": "Ga", "note": "Its own record lists a doubt.", "r²SCAN+rVV10": 0.367, "rev-vdW-DF2": 0.274, "PBEsol": 0.4, "HSE06": 0.26}, {"member": "Zr", "note": "Its own record lists a doubt, and the adatom is only metastable on the surface. A rearranged structure has an adsorption energy of -7.69 eV in r²SCAN+rVV10.", "r²SCAN+rVV10": 1.935, "rev-vdW-DF2": 1.743, "PBEsol": 1.803, "HSE06": 1.568}, {"member": "Ru", "note": "Its own record lists a doubt.", "rev-vdW-DF2": 1.417, "PBEsol": 1.735}, {"member": "Rh", "note": "Its own record lists a doubt.", "rev-vdW-DF2": 0.819, "PBEsol": 1.155}, {"member": "Pd", "r²SCAN+rVV10": 0.342, "rev-vdW-DF2": 0.381, "PBEsol": 0.594, "HSE06": 0.02}, {"member": "Ag", "note": "Its own record lists a doubt.", "r²SCAN+rVV10": 0.677, "PBEsol": 0.637, "HSE06": 0.319}, {"member": "In", "note": "Its own record lists a doubt.", "r²SCAN+rVV10": 0.464, "rev-vdW-DF2": 0.35, "PBEsol": 0.436, "HSE06": 0.388}, {"member": "Pt", "note": "Its own record lists a doubt.", "r²SCAN+rVV10": 1.057, "rev-vdW-DF2": 1.054, "PBEsol": 0.989, "HSE06": 0.7}, {"member": "Au", "note": "Its own record lists a doubt.", "r²SCAN+rVV10": 0.152, "rev-vdW-DF2": 0.115, "PBEsol": 0.277, "HSE06": 0.118}, {"member": "Pb", "note": "Its own record lists a doubt.", "r²SCAN+rVV10": 0.695, "rev-vdW-DF2": 0.728, "PBEsol": 0.874, "HSE06": 0.389}, {"member": "Bi", "note": "Its own record lists a doubt.", "r²SCAN+rVV10": 0.284, "rev-vdW-DF2": 0.451, "PBEsol": 0.531, "HSE06": 0.198}], "agreement": {"margin": 0.02, "all methods": {"on_each_member's_sign": {"agree": 17, "disagree": 0, "too_close_to_tell": 1}, "on_each_pair's_order": {"agree": 117, "disagree": 26, "too_close_to_tell": 6}}, "r²SCAN+rVV10 against PBEsol": {"on_each_member's_sign": {"agree": 16, "disagree": 0}, "on_each_pair's_order": {"agree": 103, "disagree": 11, "too_close_to_tell": 6}, "mean_difference": -0.0475, "mean_absolute_difference_as_percent_of_the_mean_size": 14.6, "mean_absolute_difference_in_changes_between_members_as_percent_of_their_mean_size": 29.2}, "rev-vdW-DF2 against PBEsol": {"on_each_member's_sign": {"agree": 16, "disagree": 0}, "on_each_pair's_order": {"agree": 111, "disagree": 7, "too_close_to_tell": 2}, "mean_difference": -0.133, "mean_absolute_difference_as_percent_of_the_mean_size": 17.4, "mean_absolute_difference_in_changes_between_members_as_percent_of_their_mean_size": 26.6}, "HSE06 against PBEsol": {"on_each_member's_sign": {"agree": 14, "disagree": 0, "too_close_to_tell": 1}, "on_each_pair's_order": {"agree": 82, "disagree": 19, "too_close_to_tell": 4}, "mean_difference": -0.256, "mean_absolute_difference_as_percent_of_the_mean_size": 37.7, "mean_absolute_difference_in_changes_between_members_as_percent_of_their_mean_size": 60.6}}}, {"quantity": "barrier for hopping, in any other direction, in eV", "methods_and_checks": ["Plane-wave PAW in the DFT code. Sites and paths were searched on a learned potential that was corrected to each member's first method, and were converged in every semilocal one, while any hybrid's values are single points. A barrier for hopping is the highest saddle on the lowest route that was found from the adatom's lowest site to a copy of it, less that site's energy. On flat faces, mostly of metals, r²SCAN+rVV10's barriers have a median error of 26% against 87 measurements, which misses our mark of 20%. Only 9 of them weren't on metals."], "members": [{"member": "H", "note": "Its own record lists a doubt.", "r²SCAN+rVV10": 1.335, "rev-vdW-DF2": 1.202, "PBEsol": 1.137, "HSE06": 1.449}, {"member": "B", "note": "Its own record lists a doubt.", "r²SCAN+rVV10": 3.617, "rev-vdW-DF2": 3.528, "PBEsol": 3.618, "HSE06": 3.16}, {"member": "N", "note": "Its own record lists a doubt.", "r²SCAN+rVV10": 2.641, "rev-vdW-DF2": 2.56, "PBEsol": 2.712, "HSE06": 2.873}, {"member": "O", "r²SCAN+rVV10": 1.538, "rev-vdW-DF2": 1.339, "PBEsol": 1.41, "HSE06": 1.738}, {"member": "Na", "note": "Its own record lists a doubt.", "r²SCAN+rVV10": 1.035, "rev-vdW-DF2": 0.928, "PBEsol": 0.972, "HSE06": 1.03}, {"member": "Al", "note": "Its own record lists a doubt, and the adatom is only metastable on the surface. A rearranged structure has an adsorption energy of -5.64 eV in r²SCAN+rVV10.", "r²SCAN+rVV10": 2.356, "rev-vdW-DF2": 1.999, "PBEsol": 2.383, "HSE06": 1.682}, {"member": "Cl", "note": "Its own record lists a doubt.", "r²SCAN+rVV10": 0.312, "rev-vdW-DF2": 0.293, "PBEsol": 0.322, "HSE06": 0.17}, {"member": "Ge", "note": "Its own record lists a doubt.", "r²SCAN+rVV10": 1.336, "rev-vdW-DF2": 1.344, "PBEsol": 1.499, "HSE06": 0.741}, {"member": "Ru", "note": "Its own record lists a doubt.", "rev-vdW-DF2": 1.865, "PBEsol": 2.29}, {"member": "Rh", "note": "Its own record lists a doubt.", "rev-vdW-DF2": 0.988, "PBEsol": 1.386}, {"member": "Pd", "r²SCAN+rVV10": 0.435, "rev-vdW-DF2": 0.447, "PBEsol": 0.673, "HSE06": 0.02}, {"member": "In", "note": "Its own record lists a doubt.", "r²SCAN+rVV10": 0.944, "rev-vdW-DF2": 0.781, "PBEsol": 0.875, "HSE06": 0.851}, {"member": "Pt", "note": "Its own record lists a doubt.", "r²SCAN+rVV10": 1.361, "rev-vdW-DF2": 1.357, "PBEsol": 1.564, "HSE06": 0.932}, {"member": "Au", "note": "Its own record lists a doubt.", "r²SCAN+rVV10": 0.203, "rev-vdW-DF2": 0.136, "PBEsol": 0.277, "HSE06": 0.158}, {"member": "Pb", "note": "Its own record lists a doubt.", "r²SCAN+rVV10": 1.081, "rev-vdW-DF2": 1.009, "PBEsol": 1.149, "HSE06": 0.707}], "agreement": {"margin": 0.02, "all methods": {"on_each_member's_sign": {"agree": 14, "disagree": 0, "too_close_to_tell": 1}, "on_each_pair's_order": {"agree": 88, "disagree": 14, "too_close_to_tell": 3}}, "PBEsol against rev-vdW-DF2": {"on_each_member's_sign": {"agree": 15, "disagree": 0}, "on_each_pair's_order": {"agree": 99, "disagree": 2, "too_close_to_tell": 4}, "mean_difference": 0.166, "mean_absolute_difference_as_percent_of_the_mean_size": 13.3, "mean_absolute_difference_in_changes_between_members_as_percent_of_their_mean_size": 16.3}, "r²SCAN+rVV10 against rev-vdW-DF2": {"on_each_member's_sign": {"agree": 13, "disagree": 0}, "on_each_pair's_order": {"agree": 74, "disagree": 0, "too_close_to_tell": 4}, "mean_difference": 0.0978, "mean_absolute_difference_as_percent_of_the_mean_size": 7.7, "mean_absolute_difference_in_changes_between_members_as_percent_of_their_mean_size": 10.6}, "HSE06 against rev-vdW-DF2": {"on_each_member's_sign": {"agree": 12, "disagree": 0, "too_close_to_tell": 1}, "on_each_pair's_order": {"agree": 64, "disagree": 10, "too_close_to_tell": 4}, "mean_difference": -0.109, "mean_absolute_difference_as_percent_of_the_mean_size": 22.0, "mean_absolute_difference_in_changes_between_members_as_percent_of_their_mean_size": 36.6}}}, {"quantity": "adsorption energy, in eV", "methods_and_checks": ["Plane-wave PAW in the DFT code. Sites and paths were searched on a learned potential that was corrected to each member's first method, and were converged in every semilocal one, while any hybrid's values are single points. An adsorption energy is from the clean slab and the free atom, and is negative where the atom binds. Against 26 measured adsorption energies of metal atoms, nearly all on metals, r²SCAN+rVV10's median error is 26% (0.53 eV; always guessing the measured median gives 15%), and it binds too strongly in 21. That misses our mark of 10%."], "members": [{"member": "H", "note": "Its own record lists a doubt.", "r²SCAN+rVV10": -2.286, "rev-vdW-DF2": -2.387, "PBEsol": -2.441, "HSE06+D3(BJ)": -2.016}, {"member": "B", "note": "Its own record lists a doubt.", "r²SCAN+rVV10": -6.28, "rev-vdW-DF2": -6.386, "PBEsol": -6.989, "HSE06+D3(BJ)": -5.607}, {"member": "C", "note": "Its own record lists a doubt, and the adatom is only metastable on the surface. A rearranged structure has an adsorption energy of -4.61 eV in r²SCAN+rVV10.", "r²SCAN+rVV10": -4.017, "PBEsol": -4.6, "HSE06+D3(BJ)": -3.857}, {"member": "N", "note": "Its own record lists a doubt.", "r²SCAN+rVV10": -2.062, "rev-vdW-DF2": -2.465, "PBEsol": -2.903, "HSE06+D3(BJ)": -2.092}, {"member": "O", "r²SCAN+rVV10": -2.148, "rev-vdW-DF2": -2.465, "PBEsol": -2.848, "HSE06+D3(BJ)": -1.84}, {"member": "F", "note": "Its own record lists a doubt.", "r²SCAN+rVV10": -1.932, "rev-vdW-DF2": -2.247, "PBEsol": -2.274, "HSE06+D3(BJ)": -1.542}, {"member": "Na", "note": "Its own record lists a doubt.", "r²SCAN+rVV10": -2.7, "rev-vdW-DF2": -2.518, "PBEsol": -2.604, "HSE06+D3(BJ)": -2.462}, {"member": "Mg", "note": "Its own record lists a doubt, and the adatom is only metastable on the surface. A rearranged structure has an adsorption energy of -3.49 eV in r²SCAN+rVV10.", "r²SCAN+rVV10": -3.194, "rev-vdW-DF2": -2.777, "PBEsol": -3.082, "HSE06+D3(BJ)": -2.587}, {"member": "Al", "note": "Its own record lists a doubt, and the adatom is only metastable on the surface. A rearranged structure has an adsorption energy of -5.64 eV in r²SCAN+rVV10.", "r²SCAN+rVV10": -4.545, "rev-vdW-DF2": -4.276, "PBEsol": -4.698, "HSE06+D3(BJ)": -3.748}, {"member": "Si", "note": "Its own record lists a doubt, and the adatom is only metastable on the surface. A rearranged structure has an adsorption energy of -5.18 eV in r²SCAN+rVV10.", "r²SCAN+rVV10": -4.279, "rev-vdW-DF2": -4.332, "PBEsol": -4.681, "HSE06+D3(BJ)": -3.773}, {"member": "P", "note": "Its own record lists a doubt.", "r²SCAN+rVV10": -1.919, "rev-vdW-DF2": -2.295, "PBEsol": -2.709, "HSE06+D3(BJ)": -1.329}, {"member": "S", "note": "Its own record lists a doubt.", "r²SCAN+rVV10": -1.864, "rev-vdW-DF2": -1.968, "PBEsol": -2.234, "HSE06+D3(BJ)": -1.929}, {"member": "Cl", "note": "Its own record lists a doubt.", "r²SCAN+rVV10": -0.699, "rev-vdW-DF2": -0.719, "PBEsol": -0.745, "HSE06+D3(BJ)": -0.559}, {"member": "Ti", "note": "Its own record lists a doubt, and the adatom is only metastable on the surface. A rearranged structure has an adsorption energy of -6.31 eV in r²SCAN+rVV10.", "r²SCAN+rVV10": -5.418, "rev-vdW-DF2": -5.876, "PBEsol": -6.334, "HSE06+D3(BJ)": -4.651}, {"member": "V", "note": "Its own record lists a doubt, and the adatom is only metastable on the surface. A rearranged structure has an adsorption energy of -5.23 eV in r²SCAN+rVV10.", "r²SCAN+rVV10": -4.569, "rev-vdW-DF2": -4.75, "PBEsol": -5.207, "HSE06+D3(BJ)": -3.834}, {"member": "Cr", "note": "Its own record lists a doubt, and the adatom is only metastable on the surface. A rearranged structure has an adsorption energy of -3.28 eV in r²SCAN+rVV10.", "r²SCAN+rVV10": -3.005, "rev-vdW-DF2": -3.081, "PBEsol": -3.489, "HSE06+D3(BJ)": -2.311}, {"member": "Fe", "note": "Its own record lists a doubt, and the adatom is only metastable on the surface. A rearranged structure has an adsorption energy of -3.59 eV in r²SCAN+rVV10.", "r²SCAN+rVV10": -3.301, "rev-vdW-DF2": -3.147, "PBEsol": -3.704, "HSE06+D3(BJ)": -2.342}, {"member": "Co", "note": "Its own record lists a doubt, and the adatom is only metastable on the surface. A rearranged structure has an adsorption energy of -3.50 eV in r²SCAN+rVV10.", "r²SCAN+rVV10": -3.271, "rev-vdW-DF2": -3.139, "PBEsol": -3.824, "HSE06+D3(BJ)": -2.21}, {"member": "Ni", "note": "Its own record lists a doubt, and the adatom is only metastable on the surface. A rearranged structure has an adsorption energy of -3.34 eV in r²SCAN+rVV10.", "r²SCAN+rVV10": -3.162, "rev-vdW-DF2": -3.032, "PBEsol": -3.68, "HSE06+D3(BJ)": -2.378}, {"member": "Cu", "note": "Its own record lists a doubt.", "r²SCAN+rVV10": -2.545, "rev-vdW-DF2": -2.12, "PBEsol": -2.548, "HSE06+D3(BJ)": -1.884}, {"member": "Zn", "note": "Its own record lists a doubt, and the adatom is only metastable on the surface.", "r²SCAN+rVV10": -0.523, "rev-vdW-DF2": -0.231, "PBEsol": -0.528}, {"member": "Ga", "note": "Its own record lists a doubt.", "r²SCAN+rVV10": -2.657, "rev-vdW-DF2": -2.586, "PBEsol": -2.756, "HSE06+D3(BJ)": -2.313}, {"member": "Ge", "note": "Its own record lists a doubt.", "r²SCAN+rVV10": -3.014, "rev-vdW-DF2": -3.103, "PBEsol": -3.409, "HSE06+D3(BJ)": -2.43}, {"member": "Y", "note": "Its own record lists a doubt, and the adatom is only metastable on the surface. A rearranged structure has an adsorption energy of -6.28 eV in r²SCAN+rVV10.", "r²SCAN+rVV10": -6.175, "rev-vdW-DF2": -6.201, "PBEsol": -6.604, "HSE06+D3(BJ)": -5.411}, {"member": "Zr", "note": "Its own record lists a doubt, and the adatom is only metastable on the surface. A rearranged structure has an adsorption energy of -7.69 eV in r²SCAN+rVV10.", "r²SCAN+rVV10": -6.169, "rev-vdW-DF2": -6.617, "PBEsol": -7.054, "HSE06+D3(BJ)": -5.618}, {"member": "Nb", "note": "Its own record lists a doubt, and the adatom is only metastable on the surface. A rearranged structure has an adsorption energy of -6.08 eV in r²SCAN+rVV10.", "r²SCAN+rVV10": -4.705, "rev-vdW-DF2": -5.158, "PBEsol": -5.445, "HSE06+D3(BJ)": -4.094}, {"member": "Mo", "note": "Its own record lists a doubt, and the adatom is only metastable on the surface. A rearranged structure has an adsorption energy of -3.14 eV in r²SCAN+rVV10.", "r²SCAN+rVV10": -2.585, "rev-vdW-DF2": -3.441, "PBEsol": -3.878, "HSE06+D3(BJ)": -2.248}, {"member": "Ru", "note": "Its own record lists a doubt.", "r²SCAN+rVV10": -3.1, "rev-vdW-DF2": -3.745, "PBEsol": -4.466, "HSE06+D3(BJ)": -2.511}, {"member": "Rh", "note": "Its own record lists a doubt.", "rev-vdW-DF2": -3.071, "PBEsol": -3.786}, {"member": "Pd", "r²SCAN+rVV10": -2.101, "rev-vdW-DF2": -1.833, "PBEsol": -2.261, "HSE06+D3(BJ)": -1.398}, {"member": "Ag", "note": "Its own record lists a doubt.", "r²SCAN+rVV10": -1.282, "rev-vdW-DF2": -0.966, "PBEsol": -1.162, "HSE06+D3(BJ)": -0.91}, {"member": "In", "note": "Its own record lists a doubt.", "r²SCAN+rVV10": -2.567, "rev-vdW-DF2": -2.471, "PBEsol": -2.549, "HSE06+D3(BJ)": -2.246}, {"member": "Sb", "note": "Its own record lists a doubt.", "r²SCAN+rVV10": -0.937, "rev-vdW-DF2": -1.067, "PBEsol": -1.063, "HSE06+D3(BJ)": -1.089}, {"member": "Hf", "note": "Its own record lists a doubt, and the adatom is only metastable on the surface. A rearranged structure has an adsorption energy of -8.49 eV in r²SCAN+rVV10.", "r²SCAN+rVV10": -6.796, "rev-vdW-DF2": -6.671, "PBEsol": -7.221, "HSE06+D3(BJ)": -5.866}, {"member": "Ta", "note": "Its own record lists a doubt, and the adatom is only metastable on the surface. A rearranged structure has an adsorption energy of -8.26 eV in r²SCAN+rVV10.", "r²SCAN+rVV10": -5.996, "rev-vdW-DF2": -6.181, "PBEsol": -6.855, "HSE06+D3(BJ)": -5.438}, {"member": "W", "note": "Its own record lists a doubt, and the adatom is only metastable on the surface. A rearranged structure has an adsorption energy of -5.15 eV in r²SCAN+rVV10.", "r²SCAN+rVV10": -3.859, "rev-vdW-DF2": -4.658, "HSE06+D3(BJ)": -3.135}, {"member": "Re", "note": "Its own record lists a doubt, and the adatom is only metastable on the surface. A rearranged structure has an adsorption energy of -3.32 eV in r²SCAN+rVV10.", "r²SCAN+rVV10": -3.111, "rev-vdW-DF2": -3.491, "PBEsol": -4.273, "HSE06+D3(BJ)": -2.341}, {"member": "Os", "note": "Its own record lists a doubt.", "r²SCAN+rVV10": -3.686, "rev-vdW-DF2": -4.105, "PBEsol": -5.03, "HSE06+D3(BJ)": -3.208}, {"member": "Ir", "note": "Its own record lists a doubt.", "r²SCAN+rVV10": -3.328, "rev-vdW-DF2": -3.591, "PBEsol": -4.473, "HSE06+D3(BJ)": -2.897}, {"member": "Pt", "note": "Its own record lists a doubt.", "r²SCAN+rVV10": -3.082, "rev-vdW-DF2": -3.08, "PBEsol": -3.602, "HSE06+D3(BJ)": -2.567}, {"member": "Au", "note": "Its own record lists a doubt.", "r²SCAN+rVV10": -0.803, "rev-vdW-DF2": -0.557, "PBEsol": -0.745, "HSE06+D3(BJ)": -0.612}, {"member": "Pb", "note": "Its own record lists a doubt.", "r²SCAN+rVV10": -2.245, "rev-vdW-DF2": -2.384, "PBEsol": -2.541, "HSE06+D3(BJ)": -1.726}, {"member": "Bi", "note": "Its own record lists a doubt.", "r²SCAN+rVV10": -0.7, "rev-vdW-DF2": -1.058, "PBEsol": -1.051, "HSE06+D3(BJ)": -0.565}], "agreement": {"margin": 0.02, "all methods": {"on_each_member's_sign": {"agree": 43, "disagree": 0}, "on_each_pair's_order": {"agree": 791, "disagree": 99, "too_close_to_tell": 11}}, "rev-vdW-DF2 against r²SCAN+rVV10": {"on_each_member's_sign": {"agree": 41, "disagree": 0}, "on_each_pair's_order": {"agree": 756, "disagree": 49, "too_close_to_tell": 15}, "mean_difference": -0.112, "mean_absolute_difference_as_percent_of_the_mean_size": 8.4, "mean_absolute_difference_in_changes_between_members_as_percent_of_their_mean_size": 19.5}, "PBEsol against r²SCAN+rVV10": {"on_each_member's_sign": {"agree": 41, "disagree": 0}, "on_each_pair's_order": {"agree": 755, "disagree": 50, "too_close_to_tell": 15}, "mean_difference": -0.483, "mean_absolute_difference_as_percent_of_the_mean_size": 16.0, "mean_absolute_difference_in_changes_between_members_as_percent_of_their_mean_size": 25.9}, "HSE06+D3(BJ) against r²SCAN+rVV10": {"on_each_member's_sign": {"agree": 41, "disagree": 0}, "on_each_pair's_order": {"agree": 762, "disagree": 47, "too_close_to_tell": 11}, "mean_difference": 0.5, "mean_absolute_difference_as_percent_of_the_mean_size": 15.9, "mean_absolute_difference_in_changes_between_members_as_percent_of_their_mean_size": 18.0}}}]}